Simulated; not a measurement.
{"series": "Loss of F from YFZ2 as a radical, in the gas", "what_changes": "the ligand Z, which stays", "about": "These values are gathered from the members' own records, and the series may have further members that aren't given here. A pair of members is compared in the methods that have both. The methods disagree on it if two put it in opposite orders, each by more than any stated margin, and it's otherwise too close to tell if one is within that margin. Signs are counted likewise. A percentage is null where the mean size is within the margin. Agreement between methods doesn't show that they're right.", "quantities": [{"quantity": "the reaction's enthalpy at 298 K, in kJ/mol", "methods_and_checks": ["Single points, in Gaussian bases, on PBE0-D3(BJ) structures, with shared vibrational and spin–orbit terms. CCSD(T) is in a triple-zeta basis, with MP2's correction to quadruple zeta. A member may never have been made. The check that follows covers only the members that are marked as within it. On 30 measured transition metals' bond enthalpies (nearly all to F, Cl or methyl, and none of them to Zr or Hf), ωB97M-V is off by a mean of 18 kJ/mol (4.8%), and passes the marks that were set beforehand."], "members": [{"member": "YCp2F (Z = Cp)", "note": "The DFT code warned of YCp2 in CCSD(T) (large singles), so that method's value is less sure.", "ωB97M-V": 668.1, "PBE0-D3(BJ)": 645.5, "r²SCAN-D4": 659.5, "ωB97M(2)": 653.9, "CCSD(T)": 659.7}, {"member": "YF3 (Z = F)", "ωB97M-V": 652.4, "PBE0-D3(BJ)": 631.8, "r²SCAN-D4": 643.2, "ωB97M(2)": 637.1, "CCSD(T)": 644.9}, {"member": "YFCl2 (Z = Cl)", "ωB97M-V": 664.2, "PBE0-D3(BJ)": 644.4, "r²SCAN-D4": 658.2, "ωB97M(2)": 651.3, "CCSD(T)": 657.2}], "agreement": {"margin": 4.0, "all methods": {"on_each_member's_sign": {"agree": 3, "disagree": 0}, "on_each_pair's_order": {"agree": 2, "disagree": 0, "too_close_to_tell": 1}}, "PBE0-D3(BJ) against ωB97M-V": {"on_each_member's_sign": {"agree": 3, "disagree": 0}, "on_each_pair's_order": {"agree": 2, "disagree": 0, "too_close_to_tell": 1}, "mean_difference": -21.0, "mean_absolute_difference_as_percent_of_the_mean_size": 3.2, "mean_absolute_difference_in_changes_between_members_as_percent_of_their_mean_size": 17.8}, "r²SCAN-D4 against ωB97M-V": {"on_each_member's_sign": {"agree": 3, "disagree": 0}, "on_each_pair's_order": {"agree": 2, "disagree": 0, "too_close_to_tell": 1}, "mean_difference": -7.93, "mean_absolute_difference_as_percent_of_the_mean_size": 1.2, "mean_absolute_difference_in_changes_between_members_as_percent_of_their_mean_size": 20.4}, "ωB97M(2) against ωB97M-V": {"on_each_member's_sign": {"agree": 3, "disagree": 0}, "on_each_pair's_order": {"agree": 2, "disagree": 0, "too_close_to_tell": 1}, "mean_difference": -14.1, "mean_absolute_difference_as_percent_of_the_mean_size": 2.1, "mean_absolute_difference_in_changes_between_members_as_percent_of_their_mean_size": 15.3}, "CCSD(T) against ωB97M-V": {"on_each_member's_sign": {"agree": 3, "disagree": 0}, "on_each_pair's_order": {"agree": 2, "disagree": 0, "too_close_to_tell": 1}, "mean_difference": -7.63, "mean_absolute_difference_as_percent_of_the_mean_size": 1.2, "mean_absolute_difference_in_changes_between_members_as_percent_of_their_mean_size": 8.9}}}, {"quantity": "the length of the bond that breaks, in Å", "methods_and_checks": ["Relaxed in PBE0-D3(BJ), in the DFT code. On 33 measured gas-phase bond lengths, PBE0-D3(BJ) is off by a mean of 0.009 Å (0.5%), and passes the marks that were set beforehand."], "members": [{"member": "YCp2F (Z = Cp)", "PBE0-D3(BJ)": 2.009}, {"member": "YF3 (Z = F)", "PBE0-D3(BJ)": 1.991}, {"member": "YFCl2 (Z = Cl)", "PBE0-D3(BJ)": 1.962}]}]}